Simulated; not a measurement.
{"formula": "LaAgTa2O7", "space_group": "I-4m2", "property": "refractive index and optical absorption", "method": {"name": "r²SCAN by independent particles, moved to HSE06's gap, without excitons, local fields, phonons or spin–orbit coupling", "program": "dft", "known_error": "In our tests on 54 crystals with direct gaps over 1.2 eV, it missed the refractive index measured below the gap by 3% on average, while Abbe numbers were about a quarter too high, and absorption near the edge was often only half the measured."}, "notes": ["r²SCAN misplaces the f levels of La, so the transitions from or to them are unreliable.", "The onsets share the error of HSE06's gap. In our tests on 25 oxides of early transition metals to which it gave 2 to 4 eV, HSE06 missed the measured gap, mostly an edge of absorption, by 0.4 eV on average, and was usually too wide.", "The remaining notes are on the crystal's structure and ground state.", "r²SCAN puts Cu's and Ag's filled d levels too high, so such a compound's gap is typically 0.8 to 1.5 eV too narrow, and can close.", "With spin–orbit coupling a gap in r²SCAN is usually too narrow, so it needn't be nearer the real one than the gap without."], "caution": "Some of these results are doubtful; see the notes after them.", "structure": {"cell": {"a": 3.886, "c": 21.496}, "sites": [["Ag", "2a", 0, 0, 0], ["La", "2c", 0, 0.5, 0.25], ["Ta", "4f", 0, 0.5, 0.6446], ["O", "2d", 0, 0.5, 0.75], ["O", "4e", 0, 0, 0.1637], ["O", "4e", 0, 0, 0.3352], ["O", "4f", 0, 0.5, 0.5613]], "relaxed_in": "r²SCAN", "starting_structure": "a calculated one from the Materials Project"}, "values": {"refractive_index_at_long_wavelengths": 2.03, "electronic_permittivity": 4.1, "refractive_index_at_589_nm": 2.07, "refractive_index_at_589_nm_by_polarisation": {"across c": 2.03, "along c": 2.15}, "birefringence_at_long_wavelengths": 0.107, "birefringence_at_589_nm": 0.117, "abbe_number": 32, "onset_of_direct_absorption_at_1_per_μm_eV": 4.48, "onset_above_band_gap_eV": 1.48, "onset_of_direct_absorption_at_10_per_μm_eV": 5.26, "direct_absorption_at_589_nm_per_μm": 0, "efficiency_of_an_ideal_solar_cell_0.5_μm_thick_by_direct_absorption_percent": 0.2}, "ground_state": {"method": "r²SCAN", "program": "dft", "energy_above_hull_meV_per_atom": 57, "magnetic_order": "none"}, "notes_on_the_results": {"notes": ["Every transition is moved up by 1.12 eV, which makes the least direct gap 2.99 eV, as in HSE06. That is also its band gap.", "The transition across r²SCAN's least direct gap, at Γ, is weak: its Kane energy 2|p|²/m is 0.02 eV, as a mean over polarisations (0.03 across c and 0.00 along c). That is summed over the 2 transitions within about 0.03 eV of the lowest. The first transition at that point whose mean Kane energy is 1 eV or more lies 2.11 eV higher.", "Direct absorption that is under 1 per μm, but can still matter in a thick piece, begins at the least direct gap of 2.99 eV.", "Some polarisation reaches 1 per μm at 4.42 eV, and at 4.57 eV all of them do, a spread of 0.14 eV. By axis, it is first reached at 4.57 eV across c and 4.42 eV along c.", "Up to 10 eV, the mean ε₂, smoothed, has peaks of 4.5 at 6.1 eV and 6.5 at 8.2 eV.", "Sunlight (AM1.5G) offers 1.9 mA/cm² above the band gap of 2.99 eV, of which a film 500 nm thick on a mirror, with no reflection at its front, absorbs 0.1. With only the radiative loss of a perfect absorber with that gap, a film's efficiency would be 0.2%.", "Spin–orbit coupling, which is left out, narrows the least direct gap by 0.18 eV, and may move the onsets by as much."]}, "run_times": {"this_property": ["HSE06 single point with band energies (11 atoms, 72 k-points, bands at 1 k-point): 25 s on 16 vCPUs (AMD EPYC).", "r²SCAN single point with independent-particle optics, 2 runs (11 atoms, 100 k-points): 14 s (1 k-point for the optics, 39 empty bands) and 2.9 min (57 empty bands) on 4 vCPUs (AMD EPYC).", "Together these used 19 vCPU-minutes."]}}